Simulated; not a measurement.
{"formula": "Ca2Ir3InGa4", "space_group": "P-4m2", "property": "plasma frequency and Fermi velocity", "method": {"name": "r²SCAN", "program": "The DFT code and BoltzTraP2 26.3.1", "known_error": "In our tests on 28 metals, its plasma frequencies missed the measured ones by 13% in the median and were mostly too high, most of all in the magnets Fe and FeSn, at 1.7 and 2.6 times the measured."}, "notes": ["BoltzTraP2 interpolated the bands from 693 irreducible k-points. The sums over the Fermi surface are at 300 K, without spin–orbit coupling. The plasma frequency is Drude's, unscreened. All electrons are taken to have one mean free path λ, which isn't calculated. Correlations that make electrons heavier are left out."], "structure": {"cell": {"a": 4.131, "c": 11.108}, "sites": [["Ca", "2g", 0, 0.5, 0.2653], ["Ir", "1a", 0, 0, 0], ["Ir", "2g", 0, 0.5, 0.6287], ["In", "1b", 0.5, 0.5, 0], ["Ga", "1c", 0.5, 0.5, 0.5], ["Ga", "1d", 0, 0, 0.5], ["Ga", "2g", 0, 0.5, 0.8498]], "relaxed_in": "r²SCAN", "starting_structure": "a calculated one from the Alexandria database"}, "values": {"plasma_frequency_eV": 4.11, "rms_fermi_velocity_1e5_m_per_s": 5.36, "resistivity_times_mean_free_path_1e-16_ohm_m2": 16.4, "lowest_plasma_frequency_eV": 2.79, "highest_plasma_frequency_eV": 4.63, "resistivity_times_mean_free_path_along_best_axis_1e-16_ohm_m2": 12.9, "resistivity_times_mean_free_path_along_worst_axis_1e-16_ohm_m2": 35.3}, "ground_state": {"method": "r²SCAN", "program": "dft", "energy_above_hull_meV_per_atom": 74, "magnetic_order": "none"}, "notes_on_the_results": {"notes": ["The plasma frequency is 4.63 eV in the ab plane and 2.79 along c, with a root mean square of 4.11. On their own k-mesh, these sums have 0.43 states per eV and atom at the Fermi level.", "The resistivity times λ is 12.9 × 10⁻¹⁶ Ω m² in the ab plane and 35.3 along c, with a harmonic mean of 16.4."]}, "run_times": {"this_property": ["r²SCAN single point with band energies (10 atoms, 256 k-points, bands at 50 k-points): 21 s on 4 vCPUs (Intel Xeon).", "r²SCAN single point with band energies, 6 runs (10 atoms, 256 k-points): from 15 s (bands at 115 k-points) to 35 s (bands at 320 k-points) on 16 vCPUs (AMD EPYC), summing to 2.8 min.", "BoltzTraP2, band interpolation and Boltzmann transport, 4 runs (10 atoms, 9 bands): from 5 s (50 irreducible k-points) to 7 s (693 irreducible k-points) on 4 vCPUs (AMD EPYC), summing to 22 s.", "Together these used 48 vCPU-minutes."]}}